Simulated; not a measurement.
{"formula": "MnAl", "space_group": "Pnma", "property": "electric field gradients and quadrupole couplings", "method": {"name": "r²SCAN", "program": "dft", "known_error": "In our tests on 74 crystals, none a known magnet or with a U, 83 quadrupole couplings lay typically 10% from the measured ones, but small ones can be far off, and in four salts with nearly degenerate d orbitals Fe's Mössbauer splittings were mostly 1.6 to 3 times too large."}, "notes": ["The gradients are for atoms at rest. Vzz is the tensor's principal value of largest size. A coupling is the size of eQVzz/h, for the isotope's tabulated quadrupole moment Q (Stone, IAEA, INDC(NDS)-0833, 2021).", "The gradients are those of the magnetic state, whose order, uneven filling of the orbitals or slight distortion can give a site a gradient or an asymmetry that the structure's symmetry forbids. Where it makes a site's atoms differ, the largest is given. An NQR line leaves out the hyperfine field of that order, which would split it.", "The remaining notes are on the crystal's structure and ground state.", "r²SCAN can give a metal moments that are too large, or that the real one lacks, and can choose the wrong order.", "r²SCAN's large moments on Mn made several metals' volumes over 5% too large in our tests."], "caution": "Some of these results are doubtful; see the notes after them.", "values": {"sites": {"Mn": {"Vzz_1e21_V_per_m2": -3.21, "asymmetry": 0.14, "isotope": "55Mn", "quadrupole_coupling_size_MHz": 25.6, "highest_NQR_line_MHz": 7.65}, "Al": {"Vzz_1e21_V_per_m2": 0.89, "asymmetry": 0.32, "Vzz_axis": "at 57° to its shortest bond (to Mn)", "isotope": "27Al", "quadrupole_coupling_size_MHz": 3.15, "highest_NQR_line_MHz": 0.928}}}, "structure": {"cell": {"a": 4.898, "b": 4.354, "c": 5.239}, "sites": [["Mn", "4c", 0.1112, 0.25, 0.1276], ["Al", "4c", 0.0973, 0.25, 0.6259]], "relaxed_in": "r²SCAN", "starting_structure": "a calculated one from the Alexandria database"}, "ground_state": {"method": "r²SCAN", "program": "dft", "energy_above_hull_meV_per_atom": 44, "magnetic_order": "ferromagnetic"}, "notes_on_the_results": {"notes": ["By Löwdin's projections, Al's p orbital along the axis of Vzz holds 0.83 electrons, and the two across it 0.88 each on average. These counts move charge from anions to cations, so they compare only between sites with like neighbours, and to about 0.03 electron. In our tests an imbalance of under 0.2 electron followed the gradient poorly.", "At Mn, a coarser mesh of k-points may change the gradient by up to a quarter, or by 0.04 × 10²¹ V/m² where it is small.", "The remaining notes are on the crystal's structure and ground state.", "The crystal lies 44 meV per atom above another structure of this formula, one from the Materials Project in space group P4/mmm."]}, "run_times": {"this_property": ["r²SCAN single point with electric field gradients, 2 runs (8 atoms, spin-polarised): 32 s (1,680 k-points) and 52 s (3,432 k-points) on 16 vCPUs (AMD EPYC).", "r²SCAN single point (8 atoms, 864 k-points, spin-polarised): 23 s on 16 vCPUs (AMD EPYC).", "Together these used 29 vCPU-minutes."]}}